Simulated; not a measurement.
{"formula": "Sr2Ti2As2OF2", "space_group": "I4/mmm", "property": "shifts of the vibrations at Γ with pressure", "method": {"name": "harmonic modes at Γ, from force constants by displacements in r²SCAN, in cells with 1% less and more volume, with the shape and atoms relaxed, in the same magnetic order", "program": "The DFT code, with our own scripts for the modes and their slopes", "known_error": "We haven't tested a magnet's slopes against measurement, but in 14 insulators without moments, half of 62 measured slopes, all under 10 cm⁻¹ per GPa, were met within 0.4."}, "notes": ["A Grüneisen parameter is −d ln ν/d ln V, and a slope is that times the frequency over the bulk modulus, both at zero pressure and 0 K.", "In our tests, two codes' Grüneisen parameters differed by up to 0.15 for lines above 170 cm⁻¹, and mostly by up to 0.4 for those from 90 to 150, and none under 90 was compared. For a line near 90 cm⁻¹ that pressure softens fast, they were −5.9 and −4.4.", "Polar modes are taken at their transverse frequencies.", "The magnetic order lowers the symmetry, and so splits some lines. Their means are given.", "The remaining notes are on the crystal's structure and ground state.", "r²SCAN can choose the wrong magnetic order, or give one to a crystal that really has none."], "caution": "The crystal's structure or ground state is in some doubt; see the notes after the results.", "values": {"highest_mode_slope_cm-1_per_GPa": 11.0, "highest_mode_gruneisen_parameter": 1.6, "least_gruneisen_parameter_of_modes_from_50_cm-1": 0.25, "modes": [{"frequency_cm-1": 78, "symmetry": "Eu", "allowed_in": "infrared", "gruneisen_parameter": 3.5, "slope_cm-1_per_GPa": 3.6, "kinetic_energy_and_motion": "Sr 44%, Ti 28%, As 15%"}, {"frequency_cm-1": 88, "symmetry": "A2u", "allowed_in": "infrared", "gruneisen_parameter": 1.8, "slope_cm-1_per_GPa": 2.1, "kinetic_energy_and_motion": "Sr 51%, As 21%"}, {"frequency_cm-1": 109, "symmetry": "Eg", "allowed_in": "Raman", "gruneisen_parameter": 1.3, "slope_cm-1_per_GPa": 1.8, "kinetic_energy_and_motion": "Sr 86%"}, {"frequency_cm-1": 150, "symmetry": "Eg", "allowed_in": "Raman", "gruneisen_parameter": 1.6, "slope_cm-1_per_GPa": 3.3, "kinetic_energy_and_motion": "As 88%"}, {"frequency_cm-1": 161, "symmetry": "Eu", "allowed_in": "infrared", "gruneisen_parameter": 1.4, "slope_cm-1_per_GPa": 3.1, "kinetic_energy_and_motion": "As 53%, Ti 44%"}, {"frequency_cm-1": 171, "symmetry": "A1g", "allowed_in": "Raman", "gruneisen_parameter": 0.96, "slope_cm-1_per_GPa": 2.2, "kinetic_energy_and_motion": "Sr 82%, As 18%"}, {"frequency_cm-1": 183, "symmetry": "B2u", "allowed_in": "neither Raman nor infrared", "gruneisen_parameter": 1.05, "slope_cm-1_per_GPa": 2.5, "kinetic_energy_and_motion": "Ti 100%"}, {"frequency_cm-1": 209, "symmetry": "A1g", "allowed_in": "Raman", "gruneisen_parameter": 0.89, "slope_cm-1_per_GPa": 2.5, "kinetic_energy_and_motion": "As 82%, Sr 18%"}, {"frequency_cm-1": 226, "symmetry": "A2u", "allowed_in": "infrared", "gruneisen_parameter": 0.25, "slope_cm-1_per_GPa": 0.7, "kinetic_energy_and_motion": "O 45%, As 38%"}, {"frequency_cm-1": 233, "symmetry": "B1g", "allowed_in": "Raman", "gruneisen_parameter": 1.83, "slope_cm-1_per_GPa": 5.6, "kinetic_energy_and_motion": "F 100%"}, {"frequency_cm-1": 236, "symmetry": "Eu", "allowed_in": "infrared", "gruneisen_parameter": 1.91, "slope_cm-1_per_GPa": 6.0, "kinetic_energy_and_motion": "F 83%, Sr 17%"}, {"frequency_cm-1": 264, "symmetry": "Eu", "allowed_in": "infrared", "gruneisen_parameter": 0.78, "slope_cm-1_per_GPa": 2.7, "kinetic_energy_and_motion": "Ti 96%"}, {"frequency_cm-1": 269, "symmetry": "A2u", "allowed_in": "infrared", "gruneisen_parameter": 0.56, "slope_cm-1_per_GPa": 2.0, "kinetic_energy_and_motion": "F 58%, Ti 20%, O 19%"}, {"frequency_cm-1": 306, "symmetry": "Eg", "allowed_in": "Raman", "gruneisen_parameter": 1.22, "slope_cm-1_per_GPa": 4.9, "kinetic_energy_and_motion": "F 97%"}, {"frequency_cm-1": 324, "symmetry": "A2u", "allowed_in": "infrared", "gruneisen_parameter": 0.45, "slope_cm-1_per_GPa": 1.9, "kinetic_energy_and_motion": "Ti 33%, F 30%, O 21%"}, {"frequency_cm-1": 520, "symmetry": "Eu", "allowed_in": "infrared", "gruneisen_parameter": 1.6, "slope_cm-1_per_GPa": 11.0, "kinetic_energy_and_motion": "O 87%; stretches Ti–O"}], "bulk_modulus_GPa": 76, "percent_change_of_axes_for_1_percent_of_volume": {"a": 0.2, "c": 0.6}}, "structure": {"cell": {"a": 4.048, "c": 19.511}, "sites": [["Sr", "4e", 0, 0, 0.1774], ["Ti", "4c", 0, 0.5, 0], ["As", "4e", 0, 0, 0.4081], ["O", "2a", 0, 0, 0], ["F", "4d", 0, 0.5, 0.25]], "relaxed_in": "r²SCAN", "starting_structure": "a calculated one from the Materials Project"}, "ground_state": {"method": "r²SCAN", "program": "dft", "energy_above_hull_meV_per_atom": 0, "magnetic_order": "antiferromagnetic"}, "notes_on_the_results": {"notes": ["A separate calculation of its harmonic spectrum, by frozen waves, found no imaginary mode at its own wavevectors.", "The remaining notes are on the crystal's structure and ground state.", "In its magnetic order, a distortion shifts atoms by up to 0.03 Å, which is averaged out in the structure that is given.", "Without a U, the gap in r²SCAN of a compound with moments on an open d shell can be several times too narrow."]}, "run_times": {"this_property": ["r²SCAN relaxation in a fixed cell, 7 runs (36 atoms, 75 k-points, spin-polarised): from 37 s (1 step) to 91 s (4 steps) on 16 vCPUs (AMD EPYC), summing to 7.8 min.", "r²SCAN finite-difference Γ-point phonons with their ground state, 3 runs (36 atoms, 75 k-points, spin-polarised): 43 to 51 min each on 16 vCPUs (AMD EPYC), summing to 2.4 h.", "Together these used 40 vCPU-hours."]}}